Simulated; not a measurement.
{"formula": "ScIr4B", "space_group": "P6/mmm", "property": "relaxed structure and formation energy", "method": {"name": "r²SCAN", "program": "dft", "known_error": "On alloys and other crystals with few anions or none in our tests, it missed measured formation enthalpies by 0.05 eV per atom and volumes by 1.5% on average. Its competing phases and elements may have used any of our builds. Put on one zero, their energies agreed within 0.13 meV per atom in nine of ten, but about one magnetic run in fifty ended in another state."}, "notes": ["A learned potential took the relaxation's first steps, and DFT finished it. No distortion of lower symmetry was looked for, except any that an order of spins or orbitals brings, so the crystal may be unstable against one.", "The values with spin–orbit coupling rest on a further run, with no atom moved. All the others leave it out.", "The hull is built from a list of measured and predicted phases of these elements, in the same method. Most of those were relaxed by a learned potential and then loosely by DFT, which in a few left the potential's cell as it was.", "In our tests the cohesive energies of 22 transition metals missed by 0.4 eV per atom on average, and a compound carries its elements' errors in proportion.", "The states at the Fermi level are averaged over about 0.1 eV.", "A label such as Sc1 counts that element's sites, in the structure's order.", "The formation energy is relative to hcp Sc (ferromagnetic in r²SCAN, unlike the real metal; the moments lower that metal by about 40 meV per Sc atom), fcc Ir and α-rhombohedral B.", "Our list of phases has no other structure of this formula, so none was compared."], "values": {"formation_energy_eV_per_atom": -0.405, "energy_above_hull_meV_per_atom": 265, "cohesive_energy_eV_per_atom": 6.86, "band_gap_eV": 0.0, "states_at_fermi_level_per_eV_per_atom": 0.7, "unenhanced_sommerfeld_coefficient_mJ_per_K2_per_mol_of_atoms": 1.66, "density_g_per_cm3": 15.34, "volume_Å3_per_atom": 14.87, "magnetic_order": "none", "formation_energy_with_spin_orbit_eV_per_atom": -0.406, "band_gap_with_spin_orbit_eV": 0.0, "states_at_fermi_level_with_spin_orbit_per_eV_per_atom": 0.74, "dimensions_of_bonding": 3, "is_polar": false, "nearest_neighbours_Å": {"Ir–B": 2.16, "Ir–Ir": 2.64, "Sc–B": 3.05, "Sc–Ir": 3.05}, "neighbours": {"Sc1": "18 Ir (6 at 3.05 and 12 at 3.42 Å) and 2 Sc at 3.70 Å", "Sc2": "6 B at 3.05 Å, 12 Ir at 3.05 Å and 2 Sc at 3.70 Å", "Ir1": "9 Ir (6 at 2.65 and 3 at 3.05 Å) and 3 Sc at 3.05 Å", "Ir2": "2 B at 2.16 Å (90° apart), 7 Ir (4 at 2.64, 2 at 2.65 and 1 at 3.05 Å) and 4 Sc (2 at 3.05 and 2 at 3.42 Å)", "B": "6 Ir at 2.16 Å and 3 Sc at 3.05 Å"}, "lowest_mixture_of_other_formulas": [{"formula": "Sc2Ir6B", "space_group": "Fm-3m", "share_of_atoms": 0.75, "formation_energy_eV_per_atom": -0.825, "structure_is_from": "OQMD"}, {"formula": "Ir2B", "space_group": "P2_1/m", "share_of_atoms": 0.25, "formation_energy_eV_per_atom": -0.202, "structure_is_from": "our own calculations"}], "energy_above_that_mixture_meV_per_atom": 265}, "structure": {"cell": {"a": 5.28, "c": 7.393}, "sites": [["Sc", "1a", 0, 0, 0], ["Sc", "1b", 0, 0, 0.5], ["Ir", "2c", "1/3", "2/3", 0], ["Ir", "6i", 0.5, 0, 0.2937], ["B", "2d", "1/3", "2/3", 0.5]], "relaxed_in": "r²SCAN", "before_relaxation": {"source": "a guess, made by putting other elements into a known structure and scaling its cell", "space_group": "P6/mmm", "cell": {"a": 5.361, "c": 7.152}, "sites": [["Sc", "1a", 0, 0, 0], ["Sc", "1b", 0, 0, 0.5], ["Ir", "2c", "1/3", "2/3", 0], ["Ir", "6i", 0.5, 0, 0.2896], ["B", "2d", "1/3", "2/3", 0.5]]}}, "notes_on_the_results": {"notes": ["No lower state came from starting with parallel or opposed spins."]}, "run_times": {"relaxation_and_ground_state": ["The learned potential PET-MAD, first guess at the structure, which DFT may not use (12 atoms): 19 s on 4 vCPUs (AMD EPYC).", "r²SCAN single point, 16 runs (12 atoms): from 12 s (240 k-points, light settings) to 38 s (245 k-points, spin-polarised, light settings) on 4 vCPUs (Intel Xeon), summing to 5.8 min.", "r²SCAN single point, 5 runs (spin-polarised, light settings): from 8 s (24 atoms, 147 k-points) to 42 s (24 atoms, 144 k-points) on 16 vCPUs, summing to 92 s.", "r²SCAN relaxation (12 atoms, 245 k-points, 6 steps): 6 s on 16 vCPUs (AMD EPYC).", "r²SCAN single point with band energies (12 atoms, 384 k-points, bands at 122 k-points): 10 s on 16 vCPUs (AMD EPYC).", "r²SCAN single point with density of states (12 atoms, 144 k-points, 1,152-point k-mesh for the density of states): 26 s on 4 vCPUs (Intel Xeon).", "r²SCAN+SOC single point with density of states (12 atoms, 144 k-points, 1,152-point k-mesh for the density of states): 13 s on 16 vCPUs (AMD EPYC).", "Together these used 58 vCPU-minutes."]}}